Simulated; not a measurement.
{"title": "Diffusion of Al through θ-TaN, by N vacancies", "series": ["Al in conducting nitrides, on a non-metal's site", "Guests in θ-TaN, on the N site"], "method": "Plane-wave PAW DFT in our DFT code, in a neutral periodic cell of the ideal crystal, of fixed size, at 0 K, with no zero-point energy or spin–orbit coupling. The learned potential PET-OMat-S 1.0 proposed starting structures, and gives none of the values. r²SCAN relaxed them with quicker settings: a 2×2×2 k-mesh, a smearing of 0.2 eV, coarser grids, larger cores for a host's late metals, and plane waves that fade out around 390 eV. r²SCAN's energies are single points at those structures, on a 6×6×6 mesh (interpolated from a coarser one) with that cutoff at 510 eV and a search for lower electronic and magnetic states, and are extrapolated from a smearing of 0.1 eV to none. PBEsol, RPBE and optB86b-vdW gave single points on the coarse mesh, with spin only where r²SCAN has moments and with those structures stretched to each one's own lattice, and take r²SCAN's correction for the mesh. Tantalum has 13 valence electrons. ", "search": "The potential found 9 forms and tried 49 paths between them. r²SCAN then made 10 relaxations, screened the saddles that could matter by single points, and made 12 climbing-image elastic bands, from bent starts. No saddle's vibrations were calculated. The search allows one vacancy, within 5.2 Å of the guest, and at most one host atom on a wrong site, so it leaves out clusters of vacancies. This is diffusion through the perfect lattice, while in a real film grain boundaries are often much faster.", "definitions": "The migration barrier is the highest saddle of the lowest path found on which the guest can travel without end, over the defect's lowest form. The pair has to travel as a whole, so the vacancy must also get round the guest, or leave it and come back. A binding energy is positive where the two attract. The activation energies are the highest saddle over the lone guest on its site, with and without the cost of making the vacancy, and hold at low temperature while few guests are paired. But where a vacancy costs less than the binding energy, most guests on these sites are paired in equilibrium, so the one with equilibrium vacancies counts from the pair, and equals the migration barrier. Clusters aren't allowed for. A guest that prefers another sort of site has to pay that difference too. A removed host atom goes to a reservoir at either of two limits. Each is where the host meets that pure element (body-centred cubic Ta; N₂ gas) or, if that comes first, where the other element's vacancies cost nothing. Each method has its own limits, which are named as in r²SCAN. These are outer bounds, which ignore antisites, the host's other compounds and any that the guest would form. A relaxation volume is by how much the defect would swell the crystal at a fixed shape (which the bulk modulus also assumes), and directions are on the conventional cell's three axes.", "known_errors": "Against measurements, the main method's activation energies with equilibrium vacancies, taken at a pure element's chemical potential or midway between the two and not at these records' narrower limits, were 51% off on average (2.25 eV, and at worst 101% too high, for Mo in MoSi₂) for 10 cases in TiC, ZrC, NbC, NiAl, MoSi₂, TiSi₂, CoSi₂ and TiN, and 9 were too high. That misses our mark for the values. The other functionals erred alike. The cell's size and the search's limits explain a part. The rest, which wasn't tested, is probably that real samples are off stoichiometry, and diffuse by clusters of defects or along boundaries. So diffusion in a real film may be many decades faster. The barrier wasn't checked apart from the other terms. In tests, a final mesh 1.6 times as dense moved 9 barriers by 0.01 eV on average (0.4% of their size, and 0.03 eV at most), and 21 vacancies' formation energies by 0.03 eV on average (1.4% of their size, and 0.13 eV at most). Cells of twice the size moved 14 barriers by 0.09 eV on average (3.0% of their size, and 0.39 eV at most), and 12 vacancies' formation energies by 0.07 eV on average (2.3% of their size, and 0.29 eV at most). VASP in our DFT code's place moved 7 barriers by 0.01 eV on average (0.3% of their size, and 0.02 eV at most), and 4 vacancies' formation energies by 0.01 eV on average (0.3% of their size, and 0.02 eV at most). The search can miss a lower path or form. Of 53 routes that a test searched again, twice as hard and with other potentials, 4 ended with a saddle or a resting form over 0.1 eV lower, and 2 with one that much higher, by up to 23% of the barrier. Binding energies are less sure in proportion. The denser mesh moved 7 of them by 0.03 eV on average (9% of their size, and 0.06 eV at most), and the larger cells moved 10 by 0.04 eV (10%, and 0.14 eV at most).", "doubts": ["Some of these results are doubtful; see the notes after them."], "host": {"name": "θ-TaN", "structure": "WC type", "space_group": "P-6m2 (187)", "r²SCAN lattice constants, Å": [2.936, 2.936, 2.885], "r²SCAN bulk modulus, GPa": 357, "supercell": "128 sites, at least 11.54 Å from their images", "formation energy, eV per atom": {"r²SCAN": -1.33, "PBEsol": -1.33, "RPBE": -0.94, "optB86b-vdW": -1.33}, "r²SCAN mean Bader charges, e": {"Ta": 1.66, "N": -1.66}, "r²SCAN chemical potentials, in eV from the pure elements'": {"Ta-rich": {"Ta": 0.0, "N": -2.65}, "N-rich": {"Ta": -2.65, "N": 0.0}}}, "values": {"migration barrier, eV": {"r²SCAN": 4.19, "PBEsol": 3.72, "RPBE": 3.68, "optB86b-vdW": 3.76}, "vacancy's formation energy, eV": {"against pure N": {"r²SCAN": 5.17, "PBEsol": 5.04, "RPBE": 4.18, "optB86b-vdW": 5.05}, "Ta-rich": {"r²SCAN": 2.52, "PBEsol": 2.37, "RPBE": 2.29, "optB86b-vdW": 2.38}, "N-rich": {"r²SCAN": 5.17, "PBEsol": 5.04, "RPBE": 4.18, "optB86b-vdW": 5.05}}, "activation energy with equilibrium vacancies, eV": {"Ta-rich": {"r²SCAN": 5.84, "PBEsol": 5.34, "RPBE": 5.21, "optB86b-vdW": 5.38}, "N-rich": {"r²SCAN": 8.5, "PBEsol": 8.01, "RPBE": 7.1, "optB86b-vdW": 8.05}}, "binding energy of the lowest pair, eV": {"r²SCAN": 0.86, "PBEsol": 0.75, "RPBE": 0.76, "optB86b-vdW": 0.76}, "activation energy at a fixed concentration of vacancies, eV": {"r²SCAN": 3.32, "PBEsol": 2.97, "RPBE": 2.92, "optB86b-vdW": 3.0}, "r²SCAN binding energy of a pair 5.09 Å apart, partly with the quicker settings, eV": 0.43, "the path's highest hop that moves the guest": {"in which": "the guest moves 1.83 Å", "its top over the lowest pair, eV": {"r²SCAN": 1.18, "PBEsol": 1.16, "RPBE": 1.21, "optB86b-vdW": 1.17}}, "directions": "That barrier is for travel within the (0 0 1) plane or any equivalent. A vacancy that goes further than 5.2 Å from the guest wasn't tried, and might open more directions at that barrier.", "migration barrier in all three dimensions (an upper bound), eV": {"r²SCAN": 5.77, "PBEsol": 5.69, "RPBE": 5.19, "optB86b-vdW": 5.59}, "agreement": "r²SCAN, PBEsol, RPBE and optB86b-vdW put the migration barrier from 3.68 to 4.19 eV, a spread of 12% of r²SCAN's value."}, "rates": {"about": "Each is log₁₀ of a rate in s⁻¹, as ν exp(−E/kT) with that functional's energy. ν is 13 THz, the frequency in a sine-shaped well of the limiting hop's r²SCAN height, length and mass. That leaves out the entropy and the number of equivalent hops, which can add two or more decades, and an error of 0.1 eV is 0.75 decades at 400 °C.", "one pair's passages over the highest saddle": {"100 °C": {"r²SCAN": -43.4, "PBEsol": -37.1, "RPBE": -36.6, "optB86b-vdW": -37.6}, "400 °C": {"r²SCAN": -18.2, "PBEsol": -14.7, "RPBE": -14.4, "optB86b-vdW": -15.0}, "800 °C": {"r²SCAN": -6.5, "PBEsol": -4.4, "RPBE": -4.2, "optB86b-vdW": -4.5}}}, "the lowest form, in r²SCAN": {"form": "The guest is on a site of N, 0.08 Å from its centre. Empty site: N (2.9 Å from the guest).", "guest's nearest atoms' distances, Å": {"Ta": [2.34, 2.34, 2.36, 2.36, 2.39, 2.39], "N": [2.94, 2.95, 2.95, 2.95, 3.01, 3.02]}, "guest's Bader charge, e": 1.55, "guest's Bader volume, Å³": 5.7, "guest's moment, μB": 0.0, "relaxation volume, Å³": 13.6, "atoms around the guest (x y z from it, Å)": "Ta -0.06 -1.76 -1.55; Ta -0.06 -1.76 1.55; Ta 1.53 0.97 -1.52; Ta 1.53 0.97 1.52; Ta -1.59 0.96 1.50; Ta -1.59 0.96 -1.50; N 2.94 0.09 0.00; N -1.52 -2.53 0.00; N -0.04 0.07 2.95; N -0.04 0.07 -2.95; N 1.46 2.64 0.00; N -3.01 0.08 0.00; N -1.55 2.63 0.00"}, "the highest saddle, in r²SCAN": {"on a hop in which": "an atom of N moves 2.94 Å", "that atom's nearest atoms' distances, Å": {"Ta": [2.04, 2.04, 2.31, 2.31, 2.31, 2.31], "N": [2.2]}, "guest's nearest atoms' distances, Å": {"Ta": [2.33, 2.33, 2.38, 2.38, 2.38, 2.38], "N": [2.96, 2.96, 2.98, 2.98]}, "guest's Bader charge, e": 1.51, "guest's Bader volume, Å³": 5.9, "guest's moment, μB": 0.05, "relaxation volume, Å³": 15.5, "atoms around the guest (x y z from it, Å)": "Ta 0.00 -1.75 1.54; Ta 0.00 -1.75 -1.55; Ta -1.56 0.97 1.51; Ta -1.56 0.97 -1.51; Ta 1.56 0.97 1.51; Ta 1.56 0.97 -1.51; N 0.00 0.09 2.96; N 0.00 0.09 -2.96; N -2.98 0.08 0.00; N 2.98 0.08 0.00; N -1.51 2.64 0.00; N 1.51 2.64 0.00; N 0.00 -3.08 0.00"}, "path": {"about": "Energies here are r²SCAN's with the quicker settings, over form A, which is the lowest with the final ones. These hops can be repeated without end, and each round advances the guest by 2.54 Å along [1 2 0] on average.", "forms": {"A": {"energy, eV": 0.0, "form": "The guest is on a site of N, 0.08 Å from its centre. Empty site: N (2.9 Å from the guest)."}, "B": {"energy, eV": 3.21, "form": "The guest is on a site of N, 0.09 Å from its centre. Empty or shared sites: N (3.0 Å from the guest), N (3.0 Å from the guest). An atom of N lies off the sites, 1.88 Å from the guest."}, "C": {"energy, eV": 1.14, "form": "The guest lies off the sites, 1.31 Å from the nearest. Empty sites: N (1.3 Å from the guest), N (1.9 Å from the guest)."}}, "hops": [{"from": "A", "to": "B", "in which": "an atom of N moves 1.7 Å", "top, eV": 3.48}, {"from": "B", "to": "A", "in which": "an atom of N moves 1.7 Å", "top, eV": 3.48}, {"from": "A", "to": "A", "in which": "an atom of N moves 2.94 Å", "top, eV": 4.16}, {"from": "A", "to": "C", "in which": "the guest moves 1.23 Å", "top, eV": 1.14}, {"from": "C", "to": "A", "in which": "the guest moves 1.83 Å", "top, eV": 1.15}]}, "notes_on_the_results": {"doubts": ["In r²SCAN the guest and a vacancy on the N sites still attract by 0.43 eV when 5.09 Å apart. If that comes from the cell's size, that site's solution, binding and activation energies are off by up to as much.", "A host atom's hop limits the path, and atoms can take wrong sites well under its top. Cycles with two host atoms on wrong sites weren't tried, so the barrier is an upper bound."]}, "run_times": ["r²SCAN relaxation of the perfect supercell, in our DFT code (128 atoms): 56 s on 16 vCPUs (AMD EPYC).", "r²SCAN single points at the full cutoff, on the fine mesh with a search for lower electronic states, and on the coarse mesh, in our DFT code, 8 runs (127 to 128 atoms): 532 to 3,472 s each on 16 vCPUs (AMD EPYC).", "single points in PBEsol, RPBE, optB86b-vdW, in our DFT code, 4 runs (127 to 128 atoms): 117 to 6,360 s each on 8 vCPUs (AMD EPYC).", "relaxations of a reference crystal or molecule in each functional, in our DFT code, 8 runs (1 to 4 atoms): 4 to 23 s each on 8 vCPUs (AMD EPYC).", "a search for forms and paths with the learned potential PET-OMat-S 1.0, which only proposes structures (127 atoms): 782 s on 8 vCPUs (AMD EPYC).", "a stretch of the search for the lowest path, which is many r²SCAN relaxations and elastic bands, in our DFT code, 3 runs (127 atoms): 2 to 3,265 s each on 16 vCPUs (AMD EPYC).", "r²SCAN single points at the full cutoff, on the fine mesh with a search for lower electronic states, and on the coarse mesh, in our DFT code (127 atoms): 1,068 s on 32 vCPUs (AMD EPYC).", "single points in HSE06, in our DFT code (127 atoms): 126 s on one H200.", "a search for single sites' forms with the learned potential PET-OMat-S 1.0, which only proposes structures, 2 runs (127 to 128 atoms): 81 to 379 s each on 4 vCPUs (AMD EPYC).", "r²SCAN relaxations of one site, in our DFT code, 2 runs (127 to 128 atoms): 54 to 109 s each on 8 vCPUs (AMD EPYC)."]}